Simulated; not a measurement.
{"series": "Binding of HO₂⁻, to give Ce(IV) with n × peroxide, at a net charge of +4 − n", "what_changes": "the number of ligands, n", "about": "These values are gathered from the members' own records, and the series may have further members that aren't given here. A pair of members is compared in the methods that have both. The methods disagree on it if two put it in opposite orders, each by more than any stated margin, and it's otherwise too close to tell if one is within that margin. Signs are counted likewise. A percentage is null where the mean size is within the margin. Agreement between methods doesn't show that they're right.", "quantities": [{"quantity": "log₁₀ K of binding, with 12 outer waters", "methods_and_checks": ["Single points in def2-TZVPD and SMD water, with any CCSD(T) in a local approximation (DLPNO) and near its basis limit, on B3LYP-D4's structures and vibrations of the lowest forms that a learned potential proposed, at 25 °C. Any CCSD(T) has ωB97M-V's outer waters. All methods share their arrangements, which scatter by about 6 kJ/mol a solute, so small differences between members may be chance. Against 553 binding constants that were measured, or follow from measured constants, ωB97M-V's values with 12 outer waters were 2.5 powers of ten off on average (50% of their mean size), with a mean error of +1.8. The other methods' average misses were: PBE0-D3(BJ) 3.3, r²SCAN-D4 2.9, CCSD(T) 2.5 (on 131). Between like-charged cases that differ only in the ion or the ligand, the 2741 changes were off by 67% of their measured mean size, and 92% of the 1754 of a power of ten or more had the right sign. Within one oxidation state, the 2708 changes were off by 67% of their measured mean size, and 92% of the 1736 of a power of ten or more had the right sign. The check of ωB97M-V, whose marks were 2 powers of ten, 50% and 85%, was missed."], "members": [{"member": "n = 1", "note": "[Ce(H₂O)₉]⁴⁺ + HO₂⁻ ⇌ [Ce(HO₂)(H₂O)₇]³⁺ + 2 H₂O.", "ωB97M-V": 15.0, "PBE0-D3(BJ)": 17.6, "r²SCAN-D4": 15.9}, {"member": "n = 2", "note": "[Ce(HO₂)(H₂O)₇]³⁺ + HO₂⁻ ⇌ [Ce(HO₂)₂(H₂O)₅]²⁺ + 2 H₂O.", "ωB97M-V": 11.0, "PBE0-D3(BJ)": 13.6, "r²SCAN-D4": 12.0}, {"member": "n = 3", "note": "[Ce(HO₂)₂(H₂O)₅]²⁺ + HO₂⁻ ⇌ [Ce(HO₂)₃(H₂O)₄]⁺ + H₂O.", "ωB97M-V": 8.1, "PBE0-D3(BJ)": 7.7, "r²SCAN-D4": 8.6}], "agreement": {"margin": 0.5, "all methods": {"on_each_member's_sign": {"agree": 3, "disagree": 0}, "on_each_pair's_order": {"agree": 3, "disagree": 0}}, "PBE0-D3(BJ) against ωB97M-V": {"on_each_member's_sign": {"agree": 3, "disagree": 0}, "on_each_pair's_order": {"agree": 3, "disagree": 0}, "mean_difference": 1.6, "mean_absolute_difference_as_percent_of_the_mean_size": 16.4, "mean_absolute_difference_in_changes_between_members_as_percent_of_their_mean_size": 43.5}, "r²SCAN-D4 against ωB97M-V": {"on_each_member's_sign": {"agree": 3, "disagree": 0}, "on_each_pair's_order": {"agree": 3, "disagree": 0}, "mean_difference": 0.8, "mean_absolute_difference_as_percent_of_the_mean_size": 7.0, "mean_absolute_difference_in_changes_between_members_as_percent_of_their_mean_size": 7.2}}}, {"quantity": "log₁₀ K of binding, with no outer waters", "methods_and_checks": ["Single points in def2-TZVPD and SMD water, with any CCSD(T) in a local approximation (DLPNO) and near its basis limit, on B3LYP-D4's structures and vibrations of the lowest forms that a learned potential proposed, at 25 °C. Each species' form was chosen by ωB97M-V, allowing for outer waters, and so needn't be its lowest without them, or in another method. Against 553 binding constants that were measured, or follow from measured constants, ωB97M-V's values with no outer waters were 9.3 powers of ten off on average (185% of their mean size), with a mean error of +9.3. The other methods' average misses were: PBE0-D3(BJ) 10.0, r²SCAN-D4 10.1, LC-ωPBE-D3(BJ) 10.4, CCSD(T) 9.1 (on 188). Between like-charged cases that differ only in the ion or the ligand, the 2741 changes were off by 121% of their measured mean size, and 93% of the 1754 of a power of ten or more had the right sign. Within one oxidation state, the 2708 changes were off by 120% of their measured mean size, and 93% of the 1736 of a power of ten or more had the right sign. The check of ωB97M-V, whose marks were 2 powers of ten, 50% and 85%, was missed."], "members": [{"member": "n = 1", "note": "[Ce(H₂O)₉]⁴⁺ + HO₂⁻ ⇌ [Ce(HO₂)(H₂O)₇]³⁺ + 2 H₂O.", "ωB97M-V": 30.9, "PBE0-D3(BJ)": 33.1, "r²SCAN-D4": 33.3, "LC-ωPBE-D3(BJ)": 33.8}, {"member": "n = 2", "note": "[Ce(HO₂)(H₂O)₇]³⁺ + HO₂⁻ ⇌ [Ce(HO₂)₂(H₂O)₅]²⁺ + 2 H₂O.", "ωB97M-V": 21.5, "PBE0-D3(BJ)": 23.1, "r²SCAN-D4": 23.9, "LC-ωPBE-D3(BJ)": 22.8}, {"member": "n = 3", "note": "[Ce(HO₂)₂(H₂O)₅]²⁺ + HO₂⁻ ⇌ [Ce(HO₂)₃(H₂O)₄]⁺ + H₂O.", "ωB97M-V": 19.8, "PBE0-D3(BJ)": 20.0, "r²SCAN-D4": 21.9, "LC-ωPBE-D3(BJ)": 19.0}], "agreement": {"margin": 0.5, "all methods": {"on_each_member's_sign": {"agree": 3, "disagree": 0}, "on_each_pair's_order": {"agree": 3, "disagree": 0}}, "PBE0-D3(BJ) against ωB97M-V": {"on_each_member's_sign": {"agree": 3, "disagree": 0}, "on_each_pair's_order": {"agree": 3, "disagree": 0}, "mean_difference": 1.33, "mean_absolute_difference_as_percent_of_the_mean_size": 5.5, "mean_absolute_difference_in_changes_between_members_as_percent_of_their_mean_size": 18.0}, "r²SCAN-D4 against ωB97M-V": {"on_each_member's_sign": {"agree": 3, "disagree": 0}, "on_each_pair's_order": {"agree": 3, "disagree": 0}, "mean_difference": 2.3, "mean_absolute_difference_as_percent_of_the_mean_size": 9.6, "mean_absolute_difference_in_changes_between_members_as_percent_of_their_mean_size": 2.7}, "LC-ωPBE-D3(BJ) against ωB97M-V": {"on_each_member's_sign": {"agree": 3, "disagree": 0}, "on_each_pair's_order": {"agree": 3, "disagree": 0}, "mean_difference": 1.13, "mean_absolute_difference_as_percent_of_the_mean_size": 6.9, "mean_absolute_difference_in_changes_between_members_as_percent_of_their_mean_size": 33.3}}}, {"quantity": "the product's shortest bond from the centre to that ligand, in Å", "methods_and_checks": ["B3LYP-D4 in C-PCM water, with no outer waters. Each species' form was chosen by ωB97M-V, allowing for outer waters, and so needn't be its lowest without them, or in another method."], "members": [{"member": "n = 1", "note": "In [Ce(HO₂)(H₂O)₇]³⁺.", "B3LYP-D4": 2.157}, {"member": "n = 2", "note": "In [Ce(HO₂)₂(H₂O)₅]²⁺.", "B3LYP-D4": 2.183}, {"member": "n = 3", "note": "In [Ce(HO₂)₃(H₂O)₄]⁺.", "B3LYP-D4": 2.223}]}]}